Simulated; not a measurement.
{"formula": "Pd6ZnAl", "space_group": "Cmmm", "property": "electric field gradients and quadrupole couplings", "method": {"name": "r²SCAN", "program": "our DFT code", "known_error": "In our tests on 74 crystals, 83 quadrupole couplings of various elements lay typically 10% from the measured ones, and within 25% four times in five, though small ones can be far off."}, "notes": ["The gradients are for atoms at rest. Vzz is the tensor's principal value of largest size. A coupling is the size of eQVzz/h, for the isotope's tabulated quadrupole moment Q (Stone, IAEA, INDC(NDS)-0833, 2021). A site's number counts its element's sites in the structure's order."], "caution": "Some of these results are doubtful; see the notes after them.", "structure": {"cell": {"a": 7.463, "b": 7.567, "c": 4.137}, "sites": [["Pd", "4e", 0.25, 0.25, 0], ["Pd", "4h", 0.3075, 0, 0.5], ["Pd", "4j", 0, 0.1949, 0.5], ["Zn", "2a", 0, 0, 0], ["Al", "2b", 0.5, 0, 0]], "relaxed_in": "r²SCAN", "starting_structure": "a calculated one from the Alexandria database"}, "values": {"sites": {"Pd1": {"Vzz_1e21_V_per_m2": -4.97, "asymmetry": 0.58, "isotope": "105Pd", "quadrupole_coupling_size_MHz": 79.4, "highest_NQR_line_MHz": 22.5}, "Pd2": {"Vzz_1e21_V_per_m2": -2.58, "asymmetry": 0.62, "isotope": "105Pd", "quadrupole_coupling_size_MHz": 41.2, "highest_NQR_line_MHz": 11.6}, "Pd3": {"Vzz_1e21_V_per_m2": 0.21, "asymmetry": 0.79, "isotope": "105Pd", "quadrupole_coupling_size_MHz": 3.38, "highest_NQR_line_MHz": 0.924}, "Zn": {"Vzz_1e21_V_per_m2": 3.89, "asymmetry": 0.3, "isotope": "67Zn", "quadrupole_coupling_size_MHz": 11.5, "highest_NQR_line_MHz": 3.38}, "Al": {"Vzz_1e21_V_per_m2": 2.18, "asymmetry": 0.21, "Vzz_axis": "along b", "isotope": "27Al", "quadrupole_coupling_size_MHz": 7.72, "highest_NQR_line_MHz": 2.29}}}, "ground_state": {"method": "r²SCAN", "program": "our DFT code", "energy_above_hull_meV_per_atom": 38, "magnetic_order": "none"}, "notes_on_the_results": {"notes": ["By Löwdin's projections, Al's p orbital along the axis of Vzz holds 0.67 electrons, and the two across it 0.74 each on average. These counts move charge from anions to cations, so they compare only between sites with like neighbours, and to about 0.03 electron. In our tests an imbalance of under 0.2 electron followed the gradient poorly.", "The gradient at Pd1, Pd2 and Pd3 is what is left of large parts that cancel. In our repeats of gradients over 0.3 × 10²¹ V/m² that passed our other checks, our DFT code's and VASP's sizes differed by over a quarter at 3 of 36 sites of Pd and 12 of 55 of Pt.", "At Pd1, Pd2, Pd3 and Zn, a coarser mesh of k-points may change the gradient by up to a quarter, or by 0.04 × 10²¹ V/m² where it is small."]}, "run_times": {"this_property": ["Our DFT code, r²SCAN single point with electric field gradients, 2 runs (8 atoms): 13 s (1,584 k-points) and 20 s (3,328 k-points) on 16 vCPUs (AMD EPYC).", "Our DFT code, r²SCAN single point (8 atoms, 800 k-points): 36 s on 4 vCPUs (AMD EPYC).", "Together these used 11 vCPU-minutes."]}}